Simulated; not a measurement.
{"formula": "Rb2Ca(SeO3)2", "space_group": "R-3m", "property": "band gap", "method": {"name": "HSE06, without phonons or spin–orbit coupling, but for the values that name the coupling", "program": "dft", "known_error": "In our tests on crystals other than halides to which it gave 4 to 6 eV, HSE06 missed 14 measured band gaps by 0.4 eV on average, nearly always too narrow, and 28 edges of absorption by as much, either way."}, "notes": ["HSE06's band edges were sought on its k-mesh, at points where the ground state's bands lie at or near their edges, and where its own levels pointed to a narrower gap. So a place that symmetry doesn't fix is usually taken from those bands, and is only rough.", "Coordinates of k are in the reciprocal axes of the conventional cell."], "caution": "The crystal's structure or ground state is in some doubt; see the notes after the results.", "values": {"band_gap_eV": 5.06, "gap_type": "indirect", "valence_top_at": "Γ", "conduction_bottom_at": "zone-boundary point k = (0.5, 0, 0.5)", "least_direct_gap_eV": 5.29, "least_direct_gap_at": "near k = (0.05, 0.2, 0.06)", "band_gap_with_spin_orbit_eV": 5.06}, "structure": {"cell": {"a": 6.003, "c": 23.953}, "sites": [["Rb", "6c", 0, 0, 0.2759], ["Ca", "3a", 0, 0, 0], ["Se", "6c", 0, 0, 0.4179], ["O", "18h", 0.147, 0.853, 0.6127]], "relaxed_in": "r²SCAN+rVV10", "starting_structure": "a calculated one from the Alexandria database"}, "ground_state": {"method": "r²SCAN+rVV10", "program": "dft", "energy_above_hull_meV_per_atom": 74, "band_gap_eV": 4.14, "magnetic_order": "none"}, "notes_on_the_results": {"notes": ["Spin–orbit coupling doesn't change the gap in r²SCAN on this structure, and so is taken not to change HSE06's.", "The remaining notes are on the crystal's structure and ground state.", "The crystal lies 74 meV per atom above another structure of this formula, one from our own calculations in space group R-3m too but with its atoms arranged differently."]}, "run_times": {"this_property": ["HSE06 single point with band energies (11 atoms, 25 k-points, bands at 4 k-points): 12 s on 16 vCPUs (Intel Xeon).", "r²SCAN single point, 2 runs (11 atoms): 8 s (49 k-points) and 16 s (196 k-points) on 4 vCPUs (Intel Xeon).", "r²SCAN single point with band energies, 2 runs (11 atoms, 49 k-points): 14 s (bands at 40 k-points) and 14 s (bands at 27 k-points) on 4 vCPUs (Intel Xeon).", "r²SCAN+SOC single point with band energies (11 atoms, 49 k-points, with a search for the band edges over many further k-points): 19 s on 16 vCPUs (Intel Xeon).", "Together these used 12 vCPU-minutes.", "Of these, the runs added for a study of the band edges with spin–orbit coupling (methods run: r²SCAN, r²SCAN+SOC) used 8.5 vCPU-minutes.", "A calculation may also rest on runs that weren't added for it."]}}